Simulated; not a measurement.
{"formula": "Ba5Ni", "space_group": "Cm", "property": "magnetic moments under pressure", "method": {"name": "r²SCAN, from cells of slightly less and more volume with the shape and atoms relaxed, at 0 K", "program": "dft", "known_error": "In our tests of r²SCAN on three strongly magnetic metals, the net moment's fall with pressure was within 12% of the measured one in two of them, but three times too small in YFe₂, and in 29 crystals whose d ln m/d ln V was 1 or more, another meta-GGA found no magnetic order in half, and typically differed by a factor of two in the rest."}, "notes": ["The remaining notes are on the crystal's structure and ground state.", "r²SCAN can give a metal moments that are too large, or that the real one lacks, and can choose the wrong order."], "caution": "Some of these results are doubtful; see the notes after them.", "values": {"log_moment_slope_with_log_volume": 0.13, "hydrostatic_bulk_modulus_GPa": 10.6}, "structure": {"cell": {"a": 14.93, "b": 4.188, "c": 10.494, "beta": 104.07}, "sites": [["Ba", "2a", 0, 0, 0], ["Ba", "2a", 0.0984, 0, 0.4115], ["Ba", "2a", 0.2955, 0, 0.2195], ["Ba", "2a", 0.3948, 0, 0.6018], ["Ba", "2a", 0.7059, 0, 0.7853], ["Ni", "2a", 0.753, 0, 0.4794]], "relaxed_in": "r²SCAN", "starting_structure": "a calculated one from the Alexandria database"}, "ground_state": {"method": "r²SCAN", "program": "dft", "energy_above_hull_meV_per_atom": 86, "magnetic_order": "ferrimagnetic"}, "notes_on_the_results": {"notes": ["With 2% less and more volume (steps of 0.02 in ln V), and the shape and atoms relaxed, in the same magnetic order, the pressure changes by +0.22 and −0.20 GPa, which is a bulk modulus of 10.6 GPa. Each 1% of volume changes a by 0.30%, b by 0.32% and c by 0.39%, and the angles too.", "The integral of the spin density's size, which is 0.42 μB per atom, changes by −0.26% when squeezed and by +0.25% when stretched, so d ln m/d ln V is 0.13.", "Its elastic constants didn't settle whether the structure is mechanically stable, and these results are for it with its symmetry kept."]}, "run_times": {"this_property": ["r²SCAN relaxation in a fixed cell, 9 runs (6 atoms, 324 k-points, spin-polarised): from 88 s (1 step) to 2.7 min (3 steps) on 16 vCPUs (AMD EPYC), summing to 21 min."]}}